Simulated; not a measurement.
{"formula": "La8Ag2Sn", "space_group": "C2/m", "property": "Mössbauer parameters", "of": {"nucleus": "119Sn"}, "method": {"name": "r²SCAN", "program": "dft", "known_error": "In our tests its isomer shifts missed 27 measured ones by 0.12 mm/s on average, and its splittings were typically a quarter off, and too large for tin(II)."}, "notes": ["The parameters are for atoms at rest. Velocities are for the γ ray of 23.87 keV. The splitting has the sign of eQVzz, for the excited level's tabulated quadrupole moment Q of −132 mb (Stone, IAEA, INDC(NDS)-0833, 2021).", "The isomer shift is against CaSnO₃ or SnO₂, from the density at the nucleus by a straight line that is fitted to the measured shifts of 27 sites. How well it ranks similar crystals hasn't been tested.", "Spin–orbit coupling is left out, which can move the gradients at and beside Sn. In our tests it moved some heavy elements' by next to nothing, and Bi's in Bi₂Se₃ by over half."], "structure": {"cell": {"a": 18.245, "b": 5.13, "c": 8.364, "beta": 115.33}, "sites": [["La", "4i", 0.0884, 0, 0.4562], ["La", "4i", 0.1799, 0, 0.9694], ["La", "4i", 0.3223, 0, 0.7247], ["La", "4i", 0.4589, 0, 0.2355], ["Ag", "4i", 0.3101, 0, 0.3428], ["Sn", "2a", 0, 0, 0]], "relaxed_in": "r²SCAN", "starting_structure": "a calculated one from the Alexandria database"}, "values": {"sites": {"Sn": {"isomer_shift_mm_per_s": 1.86, "quadrupole_splitting_mm_per_s": 0.57, "Vzz_1e21_V_per_m2": -6.91, "asymmetry": 0.08, "Vzz_axis": "at 42° to its shortest bond (to La)"}}}, "ground_state": {"method": "r²SCAN", "program": "dft", "energy_above_hull_meV_per_atom": 30, "magnetic_order": "none"}, "notes_on_the_results": {"notes": ["By Löwdin's projections, Sn's valence shell holds 1.40 s and 3.01 p electrons, of which the p orbital along the axis of Vzz holds 0.99 electrons, and the two across it 1.01 each on average. These counts move charge from anions to cations, so they compare only between sites with like neighbours, and to about 0.03 electron. In our tests an imbalance of under 0.2 electron followed the gradient poorly. In a few test crystals an s electron was worth about +3.6 mm/s of shift, and a p electron −0.4."]}, "run_times": {"this_property": ["r²SCAN single point with electric field gradients, 2 runs (11 atoms): 16 s (240 k-points) and 27 s (540 k-points) on 16 vCPUs (AMD EPYC).", "r²SCAN single point (11 atoms, 240 k-points): 22 s on 16 vCPUs (AMD EPYC).", "Together these used 17 vCPU-minutes."]}}